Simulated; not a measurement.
{"series": "Exchange of F in MF3 with H2, in the gas", "what_changes": "the central atom, M", "about": "These values are gathered from the members' own records, and the series may have further members that aren't given here. A pair of members is compared in the methods that have both. The methods disagree on it if two put it in opposite orders, each by more than any stated margin, and it's otherwise too close to tell if one is within that margin. Signs are counted likewise. A percentage is null where the mean size is within the margin. Agreement between methods doesn't show that they're right.", "quantities": [{"quantity": "the reaction's enthalpy at 298 K, in kJ/mol", "methods_and_checks": ["Single points, in Gaussian bases, on PBE0-D3(BJ) structures, with shared vibrational and spin–orbit terms. CCSD(T) is in a triple-zeta basis, with MP2's correction to quadruple zeta. A member may never have been made. The check that follows covers only the members that are marked as within it. On 30 measured exchange enthalpies (nearly all the mean, per ligand, of replacing all of a centre's halides, methyls or hydrides with HF or water), ωB97M-V is off by a mean of 5 kJ/mol (11%), and passes the marks that were set beforehand."], "members": [{"member": "RuF3", "ωB97M-V": -49.4, "PBE0-D3(BJ)": -53.8, "r²SCAN-D4": -33.2, "ωB97M(2)": -46.4, "CCSD(T)": -65.6}, {"member": "RhF3", "note": "The DFT code warned of RhF3 in CCSD(T) (reference not lowest), so that method's value is less sure. CCSD(T) is unsure for RhHF2, whose T1 diagnostic is 0.050. The DFT code warned of RhHF2 in CCSD(T) (reference not lowest), so that method's value is less sure.", "ωB97M-V": -94.2, "PBE0-D3(BJ)": -91.3, "r²SCAN-D4": -66.3, "ωB97M(2)": -85.7, "CCSD(T)": -103.5}, {"member": "IrF3", "note": "The DFT code warned of IrF3 in CCSD(T) (reference not lowest), so that method's value is less sure. The DFT code warned of IrHF2 in CCSD(T) (reference not lowest), so that method's value is less sure. Its own record has more doubts.", "ωB97M-V": -105.3, "PBE0-D3(BJ)": -111.4, "r²SCAN-D4": -92.6, "ωB97M(2)": -105.5, "CCSD(T)": -120.6}], "agreement": {"margin": 4.0, "all methods": {"on_each_member's_sign": {"agree": 3, "disagree": 0}, "on_each_pair's_order": {"agree": 3, "disagree": 0}}, "PBE0-D3(BJ) against ωB97M-V": {"on_each_member's_sign": {"agree": 3, "disagree": 0}, "on_each_pair's_order": {"agree": 3, "disagree": 0}, "mean_difference": -2.53, "mean_absolute_difference_as_percent_of_the_mean_size": 5.4, "mean_absolute_difference_in_changes_between_members_as_percent_of_their_mean_size": 16.1}, "r²SCAN-D4 against ωB97M-V": {"on_each_member's_sign": {"agree": 3, "disagree": 0}, "on_each_pair's_order": {"agree": 3, "disagree": 0}, "mean_difference": 18.9, "mean_absolute_difference_as_percent_of_the_mean_size": 22.8, "mean_absolute_difference_in_changes_between_members_as_percent_of_their_mean_size": 27.2}, "ωB97M(2) against ωB97M-V": {"on_each_member's_sign": {"agree": 3, "disagree": 0}, "on_each_pair's_order": {"agree": 3, "disagree": 0}, "mean_difference": 3.77, "mean_absolute_difference_as_percent_of_the_mean_size": 4.7, "mean_absolute_difference_in_changes_between_members_as_percent_of_their_mean_size": 15.6}, "CCSD(T) against ωB97M-V": {"on_each_member's_sign": {"agree": 3, "disagree": 0}, "on_each_pair's_order": {"agree": 3, "disagree": 0}, "mean_difference": -13.6, "mean_absolute_difference_as_percent_of_the_mean_size": 16.4, "mean_absolute_difference_in_changes_between_members_as_percent_of_their_mean_size": 12.3}}}, {"quantity": "the saddle point's enthalpy over the separate reactants at 298 K, in kJ/mol", "methods_and_checks": ["Single points, in Gaussian bases, on PBE0-D3(BJ) structures, with shared vibrational and spin–orbit terms. CCSD(T) is in a triple-zeta basis, with MP2's correction to quadruple zeta. A member may never have been made. The check that follows covers only the members that are marked as within it. A check on 9 measured activation energies (of β-hydride elimination from alkyls of B, Al and Ga, and of the decay of SiH4, Si2H6 and GeH4) missed its marks, as only 5 gave a saddle in PBE0. With ωB97M-V added for such saddles, 9 of the same cases give one, and ωB97M-V is off by a mean of 10 kJ/mol (6.3%), and most on Si2H6, whose saddle lies under its products. Its changes between like molecules are 83% off, and too few are clear for a verdict. Any complex of the two reactants isn't calculated here. Where a Lewis acid meets a base such as NH3 or H2O, the barrier from their complex can be higher by 100 kJ/mol or more."], "members": [{"member": "RuF3", "note": "Oxidative addition followed by reductive elimination, a common path on a centre with d electrons to spare, wasn't searched.", "ωB97M-V": 43.4, "PBE0-D3(BJ)": 31.7, "r²SCAN-D4": 35.2, "ωB97M(2)": 44.3, "CCSD(T)": 41.9}, {"member": "RhF3", "note": "Oxidative addition followed by reductive elimination, a common path on a centre with d electrons to spare, wasn't searched. The DFT code warned of RhF3 in CCSD(T) (reference not lowest), so that method's value is less sure. Its own record has more doubts.", "ωB97M-V": 26.5, "PBE0-D3(BJ)": 16.7, "r²SCAN-D4": 20.4, "ωB97M(2)": 31.5, "CCSD(T)": 29.7}, {"member": "IrF3", "note": "Oxidative addition followed by reductive elimination, a common path on a centre with d electrons to spare, wasn't searched. The DFT code warned of IrF3 in CCSD(T) (reference not lowest), so that method's value is less sure. CCSD(T) is unsure for the saddle, whose T1 diagnostic is 0.048. Its own record has more doubts.", "ωB97M-V": 11.7, "PBE0-D3(BJ)": 1.4, "r²SCAN-D4": 3.6, "ωB97M(2)": 12.1, "CCSD(T)": 15.2}], "agreement": {"margin": 4.0, "all methods": {"on_each_member's_sign": {"agree": 2, "disagree": 0, "too_close_to_tell": 1}, "on_each_pair's_order": {"agree": 3, "disagree": 0}}, "PBE0-D3(BJ) against ωB97M-V": {"on_each_member's_sign": {"agree": 2, "disagree": 0, "too_close_to_tell": 1}, "on_each_pair's_order": {"agree": 3, "disagree": 0}, "mean_difference": -10.6, "mean_absolute_difference_as_percent_of_the_mean_size": 39.0, "mean_absolute_difference_in_changes_between_members_as_percent_of_their_mean_size": 6.0}, "r²SCAN-D4 against ωB97M-V": {"on_each_member's_sign": {"agree": 2, "disagree": 0, "too_close_to_tell": 1}, "on_each_pair's_order": {"agree": 3, "disagree": 0}, "mean_difference": -7.47, "mean_absolute_difference_as_percent_of_the_mean_size": 27.5, "mean_absolute_difference_in_changes_between_members_as_percent_of_their_mean_size": 6.6}, "ωB97M(2) against ωB97M-V": {"on_each_member's_sign": {"agree": 3, "disagree": 0}, "on_each_pair's_order": {"agree": 3, "disagree": 0}, "mean_difference": 2.1, "mean_absolute_difference_as_percent_of_the_mean_size": 7.7, "mean_absolute_difference_in_changes_between_members_as_percent_of_their_mean_size": 14.5}, "CCSD(T) against ωB97M-V": {"on_each_member's_sign": {"agree": 3, "disagree": 0}, "on_each_pair's_order": {"agree": 3, "disagree": 0}, "mean_difference": 1.73, "mean_absolute_difference_as_percent_of_the_mean_size": 10.0, "mean_absolute_difference_in_changes_between_members_as_percent_of_their_mean_size": 15.8}}}]}